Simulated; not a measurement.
{"title": "A matched pair for the selective deposition of Ru: Ru(cymene)(chd), with aniline as the inhibitor, on Ru(0001) and on SiO₂", "precursor": "Ru(cymene)(chd) [(1,3-cyclohexadiene)(p-cymene)ruthenium]", "inhibitor": "aniline", "co-reactant": "H₂ [hydrogen]", "series": ["Selective deposition: each precursor, after aniline, on two surfaces. The first is bare Ru(0001), and the second is amorphous SiO₂ with 4.1 OH per nm²", "Selective deposition: Ru(cymene)(chd) [(1,3-cyclohexadiene)(p-cymene)ruthenium], after each inhibitor, on two surfaces. The first is bare Ru(0001), and the second is amorphous SiO₂ with 4.1 OH per nm²"], "method": "Plane-wave PAW DFT, on periodic slabs. Learned potentials quenched any glass and proposed the poses and paths, and r²SCAN+rVV10 refined the lowest, so it gives the structures, bond lengths and charges. The other functionals' energies are single points on those structures, with hybrids only where the slab has a gap. A lower pose or path may exist, and only a few sorts of first reaction were searched. On a layer those were up to three sorts at what is left of the surface, and one attack on the inhibitor.", "known_errors": "Such calculations failed our test of whether they predict a measured selectivity. A kinetic rule, which we fixed beforehand, turned their energies into a call of growth on one surface, on the other, or with no selectivity. It was right for 22 of 50 published cases (44%), where always saying “no selectivity” is right for 25. Of the 25 selective cases it got 6 and had 3 backwards, and it called 9 of the other 25 selective. Where all the functionals agreed it was right for 19 of 38. On 24 further cases it got 11, as does that same guess. This tests the slabs, the energies and that rule together, and says nothing of any one energy's accuracy. The simpler comparisons of rates that are given here weren't tested themselves, and neither they nor the methods' agreement should be read as a forecast of whether or where a film grows. Each surface is one small, ideal patch, which is taken to stay as it is. A rate is that of the most reactive site that was found, however scarce, so a face with few such sites can seem as reactive as one with many. Steps, grain boundaries, dirt, later reactions, the precursor's decomposition in the gas and the growth of nuclei are left out, so a ratio of first steps' rates isn't a film's selectivity. This method's transition states missed our check against measurements: r²SCAN+rVV10 put 18 of 19, mostly of small molecules on silicon and metals, lower against the gas than experiments do, and was off by 0.38 eV on average (76% of their mean size, or 3.7 decades in a rate at 250 °C), and rev-vdW-DF2 by 0.30 eV (59%). A second check judged r²SCAN+rVV10's mean errors by pass marks that we fixed beforehand. Its measurements are mostly of small molecules, and its desorptions mostly of weakly bound ones, near 200 K. The 55 free-energy barriers to desorption from metals were 22% off, mostly too high, which passes, but is no better than guessing one value for all (rev-vdW-DF2 was 30% off, mostly too low, and misses). Without Au and Ag r²SCAN+rVV10's error is 32%, which would miss. The 31 on bare oxides and graphite were 18% off, which passes (rev-vdW-DF2 was 29% off, and misses). The 20 prefactors of desorption were 1.5 decades off, mostly too high, which only just passes, but is no better than guessing one value for all. The 16 free-energy barriers to a first reaction on metals were 26% off, mostly too low, which misses (rev-vdW-DF2 was 26% off, mostly too low, and misses). The 14 free-energy barriers to a layer's decomposition on metals were 51% off, mostly too high, which misses, and is no better than guessing one value for all (rev-vdW-DF2 was 50% off, and misses). The worst was four times too high, in a perfect layer that left its fragments no free site, and 3 more layers gave no value. The 10 chances that a precursor reacts at a collision were 4.2 decades off, too high in 8, which misses, and is no better than guessing one value for all (rev-vdW-DF2 was 4.0 decades off, too high in 8, and misses). About half of those references are our estimates from the dose that saturates a face, whereas the calculation is for its best site. The 12 chances that H₂ or CH₄ reacts at a collision with a metal were 1.6 decades off, too high in 12, which passes (rev-vdW-DF2 was 1.0 decades off, too high in 10, and passes). The 43 full layers' densities were 27% off, which misses. On metals the outcome was right for 42 of 43 molecules that react on heating, and 18 of 27 that leave whole, which misses. Another 5 of its slowest cases hadn't ended. No rate was checked for a precursor of Mo, Ru or Hf, on a native oxide, or for any precursor on a layer. The SiO₂ slab isn't in its lowest form. The values here count from the slab as it was prepared, unless they say otherwise.", "definitions": "Energies are electronic ones, in eV, with no zero-point term. A binding energy, a top and a reaction energy count from the surface and the molecule apart, and are negative where they lie lower. A reaction's top is its highest saddle, or what stands in for one, and its products may lie higher still. Its barrier is that top above the whole molecule's bound state, as it's given. No barrier was searched between that state and the gas or a path's start, so the desorption barrier is taken as the binding's size. A reaction's values are those of the site where its path was followed, and its product may lie lower at another. A table of the fastest reaction's rates takes each method's own fastest at each temperature. But on a layer each reaction's way in from the gas was followed too, and gives the top where it's the harder step. A layer's loss counts from the intact layer, with any co-reactant apart. It's that of one of the better-held molecules, so a weaker one may go sooner, and the last ones later. A method that has no value for it is given r²SCAN+rVV10's in the fates. Those and the uptakes are a freshly dosed layer's, before any co-reactant. A star marks what is bound to the surface, and ·H a molecule or ligand that has taken up a hydrogen.", "rates": {"about": "Rates are by transition-state theory, from each named method's energies on r²SCAN+rVV10's structures, with a value for each temperature. The spread is the range of the methods' logarithms. rev-vdW-DF2 and optB88-vdW are close kin, so their agreement shows little. Gases are ideal, with their translation, rigid rotation, symmetry number and spin. Calculated vibrations are r²SCAN+rVV10's harmonic ones, of the whole molecule and of the surface's light atoms that it engages. A small imaginary one counts as real, and any under 50 cm⁻¹ is raised to that. Estimated vibrations come from a rule of ours, which turns a gas's rigid motions into soft vibrations and is fitted to calculated ones, so their prefactors are only typical ones. On 919 calculated states, most of them outside that fit, it misses the free energy's thermal part by 12% on average (about 13-fold in a rate at 280 °C), and by far more with bulky ligands, so it's shifted to match a like calculated state where there is one. For a bulky precursor that is bonded or reacting on an insulator's layer, that shift instead comes from fits of ours to how tightly its structure is held, made on about 4,000 calculated states. With each face left out in turn, they miss those states' thermal part by 5% on average (about threefold in a rate at 250 °C). They're less sure in the most crowded states, and at a top that is no saddle. On a conductor's layer the same fits are used, and are less sure, since they were made on insulators. They're corrected there by half of their mean miss on the clean face, for that precursor or else for others. Every site is taken to cover 0.2 nm², to match the calculated one, to ignore its neighbours and to trap each molecule that strikes it while it's empty. Desorption follows from that by detailed balance. “At once” marks a constant over kT/h, about 10¹³ s⁻¹, where this theory fails and no spread is given. A reaction's rate is how fast an unreacted site is converted for good, if that were its only reaction. A product can fall back until its by-product leaves, or until a further step uses it up, which is assumed to take a second. Only the time that a site spends unreacted is counted, so a rate can exceed that step's. A layer's group that leaves as a molecule counts as lost only once it's in the gas. An H atom that splits off an arriving molecule on a metal is assumed not to return. The rate includes the wait for a molecule, so it can't exceed the collisions, and methods that all reach that limit may still differ on the barrier. Tunnelling, other conformers and a weakly bound molecule's free gliding are left out, so the spread isn't the whole error. These are single steps on an ideal face, and not rates of growth.", "celsius": [150, 250, 350], "pressures_Pa": {"precursor": 10, "inhibitor": 100, "co-reactant": 100}}, "surfaces": {"Ru(0001)": {"is": "bare Ru(0001)", "work_function_eV": {"r²SCAN+rVV10": 5.15}}, "SiO₂": {"is": "amorphous SiO₂ with 4.1 OH per nm²", "note": "This is one patch of 1.5 nm² of one glass, whose sites differ from each other and from other patches'. It has strained small rings, and hollows about 5 Å deep.", "slab's_band_edges_from_the_vacuum_eV": {"r²SCAN+rVV10": {"highest_filled": -8.15, "lowest_empty": -1.93}, "HSE06-D3(BJ)": {"highest_filled": -9.09, "lowest_empty": -1.75}}}}, "precursor_on_the_clean_surfaces": {"SiO₂": {"cell": "1.45 nm², 101 atoms before the gas, 1×1 k-points and 540 eV", "whole_molecule": {"held_by": "no bond or hydrogen bond, going by distances", "shortest_distances_Å": {"its Ru to the face's H": 2.72}, "its_most_stretched_bond": "Ru–C, by 3%", "bader_charge_of_the_bound_molecule_e": 0.1, "binding_energy_eV": {"r²SCAN+rVV10": -1.28, "rev-vdW-DF2": -1.12, "optB88-vdW": -1.56, "HSE06-D3(BJ)": -1.37, "ωB97M-V": -1.41, "spread": "0.44 eV (34%)"}, "vibrations": "calculated", "desorption": {"log10_prefactor_per_second_at_250_C": 19.0, "log10_rate_constant_per_second": {"r²SCAN+rVV10": [5.4, 8.0, 9.8], "rev-vdW-DF2": [7.2, 9.5, 11.0], "optB88-vdW": [2.0, 5.2, 7.4], "HSE06-D3(BJ)": [4.3, 7.1, 9.0], "ωB97M-V": [3.8, 6.8, 8.7], "spread": [5.2, 4.3, 3.6]}}}, "fastest_reaction_by_r²SCAN+rVV10_at_250_C": {"equation": "O–H* + Ru(cymene)(chd) → O–Ru(cymene)(chd·H)*", "doubts": ["Some of these results are doubtful; see the notes after them."], "sort": "addition of the face's O–H to its chd ligand and its Ru", "lengths_at_its_top_Å": {"O–H, parting": 2.16, "H–C, forming": 1.1, "Ru–O, forming": 3.05}, "bader_charge_of_the_gas's_atoms_at_its_end_e": 0.79, "vibrations": "calculated", "log10_prefactor_per_second_at_250_C": 12.0, "notes_on_the_results": {"doubts": ["By r²SCAN+rVV10 at 250 °C its product mostly falls back, so its rate rests on the assumed further step, and would be higher if that is quicker.", "Its saddle is very loose, or another motion's."]}}, "other_reactions": [{"equation": "O–H* + Ru(cymene)(chd) → O–Ru(chd)(cymene·H)*", "doubts": ["Some of these results are doubtful; see the notes after them."], "notes_on_the_results": {"doubts": ["At 250 °C its product mostly falls back.", "A path with a saddle 0.20 eV lower was passed over, for its poorer product or its other stages.", "Its reaction energy is that of a lower form of the product, to which no way was calculated."]}}, {"equation": "Ru(cymene)(chd) → Ru(cymene)* + chd, with further changes of bonds", "doubts": ["Some of these results are doubtful; see the notes after them."], "notes_on_the_results": {"doubts": ["Its saddle is very loose, or another motion's.", "Bonds other than its own changed too, and the energies include that."]}}]}}, "inhibitor_on_the_clean_surfaces": {"Ru(0001)": {"cell": "1.01 nm², 64 atoms before the gas, 3×3 k-points and 510 eV", "whole_molecule": {"held_by": "3 bonds between its C and the face's Ru and 1 bond between its N and the face's Ru", "shortest_distances_Å": {"its C to the face's Ru": 2.15, "its N to the face's Ru": 2.21}, "its_most_stretched_bond": "C–C, by 4%", "bader_charge_of_the_bound_molecule_e": -0.29, "binding_energy_eV": {"r²SCAN+rVV10": -3.48, "rev-vdW-DF2": -3.03, "optB88-vdW": -2.75, "spread": "0.73 eV (21%)"}, "vibrations": "calculated", "desorption": {"log10_prefactor_per_second_at_250_C": 19.0, "log10_rate_constant_per_second": {"r²SCAN+rVV10": [-22.2, -14.3, -8.9], "rev-vdW-DF2": [-16.8, -10.0, -5.3], "optB88-vdW": [-13.5, -7.2, -3.0], "spread": [8.7, 7.1, 5.9]}}}, "fastest_reaction_by_r²SCAN+rVV10_at_250_C": {"equation": "aniline → NHPh* + H*, by N–H scission", "doubts": ["Some of these results are doubtful; see the notes after them."], "sort": "scission of its N–H bond", "lengths_at_its_top_Å": {"N–H, parting": 1.45}, "bader_charge_of_the_gas's_atoms_at_its_end_e": -1.01, "barrier_eV": {"r²SCAN+rVV10": 0.95, "rev-vdW-DF2": 0.91, "optB88-vdW": 0.94, "spread": "0.04 eV (4%)"}, "reaction_energy_eV": {"r²SCAN+rVV10": -3.47, "rev-vdW-DF2": -3.03, "optB88-vdW": -2.73, "spread": "0.74 eV (21%)"}, "vibrations": "calculated and estimated", "log10_prefactor_per_second_at_250_C": 13.3, "notes_on_the_results": {"doubts": ["By r²SCAN+rVV10 at 250 °C its H could return within a second, so its rate holds only if that H is carried off.", "Its reaction energy is that of a lower form of the product, to which no way was calculated."]}}, "log10_rate_of_the_fastest_reaction_per_site_per_second": {"r²SCAN+rVV10": [4.1, 5.3, 5.3], "rev-vdW-DF2": [4.6, 5.3, 5.3], "optB88-vdW": [4.2, 5.3, 5.3], "spread": [0.5, 0.0, 0.0]}, "other_reactions": [{"equation": "aniline → C₆H₆N* + H*, by C–H scission", "r²SCAN+rVV10": {"reaction_energy_eV": -3.14}}]}, "SiO₂": {"cell": "1.45 nm², 101 atoms before the gas, 1×1 k-points and 540 eV", "whole_molecule": {"held_by": "1 hydrogen bond between its N and the face's H", "shortest_distances_Å": {"its N to the face's H": 1.73}, "bader_charge_of_the_bound_molecule_e": 0.11, "binding_energy_eV": {"r²SCAN+rVV10": -1.13, "rev-vdW-DF2": -1.03, "optB88-vdW": -1.3, "HSE06-D3(BJ)": -1.16, "ωB97M-V": -1.17, "spread": "0.27 eV (24%)"}, "vibrations": "calculated", "desorption": {"log10_prefactor_per_second_at_250_C": 17.4, "log10_rate_constant_per_second": {"r²SCAN+rVV10": [5.1, 7.5, 9.0], "rev-vdW-DF2": [6.3, 8.5, 9.9], "optB88-vdW": [3.1, 5.8, 7.7], "HSE06-D3(BJ)": [4.7, 7.2, 8.8], "ωB97M-V": [4.7, 7.1, 8.7], "spread": [3.2, 2.7, 2.2]}}}, "fastest_reaction_by_r²SCAN+rVV10_at_250_C": {"equation": "OH* + aniline → NHPh* + H₂O", "doubts": ["Some of these results are doubtful; see the notes after them."], "sort": "condensation of its N–H with the face's O–H group", "lengths_at_its_top_Å": {"N–H, parting": 1.34, "O–H, parting": 1.34, "Si–N, forming": 1.85, "H–O, forming": 1.18}, "barrier_eV": {"r²SCAN+rVV10": 1.66, "rev-vdW-DF2": 1.54, "optB88-vdW": 1.68, "HSE06-D3(BJ)": 1.67, "ωB97M-V": 1.8, "spread": "0.26 eV (16%)"}, "desorption_barrier_of_the_by_product_eV": {"r²SCAN+rVV10": 0.5, "rev-vdW-DF2": 0.38, "optB88-vdW": 0.46, "HSE06-D3(BJ)": 0.39, "ωB97M-V": 0.47, "spread": "0.12 eV (24%)"}, "vibrations": "calculated", "log10_prefactor_per_second_at_250_C": 11.8, "notes_on_the_results": {"doubts": ["An approximate top stands in for its transition state, so its rate is rough.", "Its top is a saddle that a separate search of ours found, and wasn't converged again here."]}}, "log10_rate_of_the_fastest_reaction_per_site_per_second": {"r²SCAN+rVV10": [-6.4, -4.9, -4.1], "rev-vdW-DF2": [-5.8, -4.7, -4.0], "optB88-vdW": [-6.5, -3.6, -3.0], "HSE06-D3(BJ)": [-6.5, -4.7, -4.0], "ωB97M-V": [-8.1, -5.9, -5.0], "spread": [2.3, 2.3, 2.0]}, "other_reactions": [{"equation": "aniline → NHPh* + H*, by N–H scission, opening one of the face's Si–O bonds", "r²SCAN+rVV10": {"reaction_energy_eV": -0.46}, "notes_on_the_results": {"doubts": ["At 250 °C its product mostly falls back."]}}]}}, "inhibitor_layers": {"Ru(0001)": {"form": "a layer of C₆H₆N from aniline, held by N–Ru and C–Ru bonds (aniline → C₆H₆N* + ½ H₂)", "molecules_in_the_cell": 3, "molecules_per_nm2": 1.9, "height_Å": 2.6, "bonds_to_the_face": {"N–Ru": {"for_each_molecule": 1.0, "mean_Å": 2.14}, "C–Ru": {"for_each_molecule": 4.7, "mean_Å": 2.28}}, "share_of_the_face_hidden_from_above": 0.74, "widest_opening_from_above_Å": 3.6, "widest_opening_with_one_missing_Å": 6.8, "energy_of_adding_the_first_eV": {"r²SCAN+rVV10": -2.85, "rev-vdW-DF2": -2.47, "optB88-vdW": -2.26, "spread": "0.59 eV (21%)"}, "loss_by_H₂": {"equation": "C₆H₆N* + H₂ → aniline + H*", "doubts": ["Some of these results are doubtful; see the notes after them."], "top_eV": {"rev-vdW-DF2": -0.07, "optB88-vdW": 0.04}, "note": "In r²SCAN+rVV10 its top is crossed far faster than this, and the rate is set by the escape of what leaves.", "reaction_energy_with_the_by_product_adsorbed_eV": {"rev-vdW-DF2": -0.86, "optB88-vdW": -0.77}, "reaction_energy_with_the_by_product_in_the_gas_eV": {"r²SCAN+rVV10": 1.84, "rev-vdW-DF2": 1.58, "optB88-vdW": 1.45, "spread": "0.39 eV (21%)"}, "vibrations": "calculated", "log10_rate_per_molecule_per_second": {"r²SCAN+rVV10": [-14.5, -9.3, -6.3], "rev-vdW-DF2": [-10.7, -6.8, -4.2], "optB88-vdW": [-9.2, -5.6, -3.2], "spread": [5.3, 3.7, 3.1]}, "notes_on_the_results": {"doubts": ["The layer is crowded, in that its weakest molecule gains 0.5 eV less than a lone one in r²SCAN+rVV10. Any one molecule's loss can relieve that, so a fast loss may only thin the layer."]}}}, "SiO₂": {"form": "a layer of C₆H₆N from aniline, held by N–Si bonds, in place of some of the face's OH (aniline + OH* → C₆H₆N* + H₂O)", "molecules_in_the_cell": 5, "molecules_per_nm2": 3.4, "height_Å": 3.9, "bonds_to_the_face": {"N–Si": {"mean_Å": 1.7}}, "hydrogen_bonds": {"the face's O–H to its N": {"for_each_molecule": 0.2, "mean_Å": 1.78}, "its N–H to the face's O": {"for_each_molecule": 0.2, "mean_Å": 2.17}}, "share_of_the_face_hidden_from_above": 0.81, "widest_opening_from_above_Å": 3.2, "widest_opening_with_one_missing_Å": 4.3, "energy_of_adding_the_first_eV": {"r²SCAN+rVV10": 0.11, "rev-vdW-DF2": 0.12, "optB88-vdW": -0.07, "HSE06-D3(BJ)": -0.05, "ωB97M-V": 0.0, "spread": "0.19 eV (173%)"}, "notes_on_the_results": {"doubts": ["By r²SCAN+rVV10 this form wouldn't be taken up in 100 s at 100 Pa and then stay for a second, between 100 and 300 °C, so the layer may not form.", "At 200 °C, with the inhibitor at 100 Pa and what it gives off at 0.1 Pa, this layer's free energy is about 0.4 eV a cell above that of a layer of 1 molecule, by r²SCAN+rVV10 and a lone molecule's thermal terms. So it would fill only with more of the inhibitor, or less of that gas."]}}}, "precursor_on_a_full_layer": {"Ru(0001)": {"cell": "1.57 nm², with 139 atoms in the slab and its layer, 2×2 k-points and a cutoff of 510 eV", "whole_molecule": {"held_by": "no bond or hydrogen bond, going by distances", "shortest_distances_Å": {"its H to the face's Ru": 2.6}, "height_of_its_Ru_above_the_undisturbed_layer's_highest_heavy_atom_Å": 2.9, "bader_charge_of_the_bound_molecule_e": -0.04, "binding_energy_eV": {"r²SCAN+rVV10": -1.2, "rev-vdW-DF2": -0.99, "optB88-vdW": -1.31, "spread": "0.32 eV (27%)"}, "vibrations": "estimated", "desorption": {"log10_prefactor_per_second_at_250_C": 18.9, "log10_rate_constant_per_second": {"r²SCAN+rVV10": [5.9, 8.4, 10.1], "rev-vdW-DF2": [8.4, 10.5, 11.8], "optB88-vdW": [4.7, 7.4, 9.3], "spread": [3.7, 3.1, 2.5]}}}, "fastest_reaction_by_r²SCAN+rVV10_at_250_C": {"equation": "Ru(cymene)(chd) → C₁₆H₂₁Ru* + H*, by C–H scission", "doubts": ["Some of these results are doubtful; see the notes after them."], "sort": "scission of one of its C–H bonds", "lengths_at_its_top_Å": {"C–H, parting": 1.66}, "barrier_eV": {"r²SCAN+rVV10": 0.98, "rev-vdW-DF2": 0.99, "optB88-vdW": 1.08, "spread": "0.10 eV (10%)"}, "top_eV": {"r²SCAN+rVV10": -0.22, "rev-vdW-DF2": 0.0, "optB88-vdW": -0.22, "spread": "0.22 eV (100%)"}, "reaction_energy_eV": {"r²SCAN+rVV10": -0.91, "rev-vdW-DF2": -0.54, "optB88-vdW": -0.71, "spread": "0.37 eV (41%)"}, "vibrations": "estimated", "log10_prefactor_per_second_at_250_C": 12.3, "notes_on_the_results": {"doubts": ["By r²SCAN+rVV10 at 250 °C its H could return within a second, so its rate holds only if that H is carried off."]}}, "log10_rate_of_the_fastest_reaction_per_site_per_second": {"r²SCAN+rVV10": [1.3, 0.5, 0.0], "rev-vdW-DF2": [-1.3, -1.6, -1.8], "optB88-vdW": [1.2, 0.5, 0.0], "spread": [2.6, 2.1, 1.8]}}, "SiO₂": "It wasn't calculated, since this layer isn't shown to stay at any of these temperatures, by any of the methods."}, "precursor_on_a_layer_with_one_molecule_missing": {"Ru(0001)": {"cell": "1.57 nm², with 126 atoms in the slab and its layer, 2×2 k-points and a cutoff of 510 eV", "doubts": ["Some of these results are doubtful; see the notes after them."], "not_searched": ["The products of scission of its Ru–chd bond didn't keep their bonds as DFT relaxed them."], "whole_molecule": {"held_by": "bonding of its Ru to the face's Ru and bonding of its C to the face's Ru", "shortest_distances_Å": {"its C to the face's Ru": 2.15, "its Ru to the face's Ru": 2.24}, "height_of_its_Ru_above_the_undisturbed_layer's_highest_heavy_atom_Å": -0.3, "bader_charge_of_the_bound_molecule_e": -0.66, "binding_energy_eV": {"r²SCAN+rVV10": -2.71, "rev-vdW-DF2": -2.13, "optB88-vdW": -2.13, "spread": "0.58 eV (21%)"}, "vibrations": "estimated", "desorption": {"log10_prefactor_per_second_at_250_C": 19.8, "log10_rate_constant_per_second": {"r²SCAN+rVV10": [-12.2, -6.1, -2.0], "rev-vdW-DF2": [-5.4, -0.5, 2.7], "optB88-vdW": [-5.4, -0.6, 2.7], "spread": [6.8, 5.6, 4.7]}}}, "fastest_reaction_by_r²SCAN+rVV10_at_250_C": {"equation": "Ru(cymene)(chd) → C₁₆H₂₁Ru* + H*, by C–H scission", "doubts": ["Some of these results are doubtful; see the notes after them."], "sort": "scission of one of its C–H bonds", "lengths_at_its_top_Å": {"C–H, parting": 1.53}, "barrier_eV": {"r²SCAN+rVV10": 0.43, "rev-vdW-DF2": 0.36, "optB88-vdW": 0.4, "spread": "0.07 eV (16%)"}, "reaction_energy_eV": {"r²SCAN+rVV10": -2.61, "rev-vdW-DF2": -2.06, "optB88-vdW": -2.05, "spread": "0.56 eV (21%)"}, "vibrations": "estimated", "log10_prefactor_per_second_at_250_C": 13.2, "notes_on_the_results": {"doubts": ["By r²SCAN+rVV10 at 250 °C its H could return within a second, so its rate holds only if that H is carried off.", "Its own way in had a hump, which isn't counted, since in the learned potential another pose gets to the face more easily. No path between the two was searched."]}}, "log10_rate_of_the_fastest_reaction_per_site_per_second": {"r²SCAN+rVV10": [4.2, 4.1, 4.1], "rev-vdW-DF2": [4.2, 4.1, 4.1], "optB88-vdW": [4.2, 4.1, 4.1], "spread": [0.0, 0.0, 0.0]}, "notes_on_the_results": {"doubts": ["The bound precursor comes within 2.9 Å of its periodic image, so its energy includes that contact."]}}, "SiO₂": "It wasn't calculated, since this layer isn't shown to stay at any of these temperatures, by any of the methods."}, "comparison": {"about": "These are calculated steps on ideal slabs, and no forecast of whether or where a film grows, even where the methods agree. A rule that we built on such steps called 22 of 50 published cases of selective deposition rightly (44%), where always saying “no selectivity” gets 25. What follows comes from the same states as the rates above. The precursor's uptake is how often an empty site gains it for at least a second. Where the bound molecule stays that long, every collision is assumed to count, less any that a calculated saddle before that state turns back. Otherwise it's the collisions times the chance of its likeliest reaction that leaves its central atom there. It has a range where a product can fall back or carry that atom off, or where the whole molecule, if it ignored its neighbours, would fill most sites but leaves within a second, as the further step that uses that state up takes a second or no time. Where r²SCAN+rVV10 has a by-product leave within that second, its calculated exit is the further step, and gives no range. By our own criterion the inhibitor stays where a lone molecule takes the layer's form within 100 s at 100 Pa, and then can't return to the gas within a second. A form that loses an H to a metal, or an acidic one to a bare metallic nitride's N or a metal's adsorbed O (whose hop to the metal is assumed), stays instead unless it's over 0.2 eV uphill in free energy, with that H adsorbed or gone as H₂ at 0.1 Pa, and always where we lack the H's energy. The layer is then taken to be complete, unless heat removes one of its molecules, or takes one over the top of a scission on a metal (other than a β hydrogen's), within a second, which may only thin it, and the precursor then has no rate. Nor has it where a form that wouldn't last crosses such a top, or loses one of two fragments other than H, sooner than it returns to the gas. Otherwise, where no form stays the surface is taken to be clean, though a few molecules may still break there, and where only another form does, whose layer wasn't calculated, the precursor has no rate. A layer is full by our own cut-off on what a further molecule gains, and a missing molecule's site is as it was before the inhibitor came. Further bonds, cross-links and reactions of a molecule's leftover ligands are left out, and only a few sorts of loss were searched. A form that has given off a by-product is assumed not to return, though on a hydroxylated oxide it might, by taking a neighbouring OH's proton.", "the_inhibitor's_fate": {"Ru(0001)": {"note": "These leave out its decomposition, which has no calculated rate.", "r²SCAN+rVV10": ["stays unless it decomposes", "stays unless it decomposes", "stays unless it decomposes"], "rev-vdW-DF2": ["stays unless it decomposes", "stays unless it decomposes", "stays unless it decomposes"], "optB88-vdW": ["stays unless it decomposes", "stays unless it decomposes", "stays unless it decomposes"]}, "SiO₂": {"r²SCAN+rVV10": ["reacts too slowly to stay", "reacts too slowly to stay", "reacts too slowly to stay"], "rev-vdW-DF2": ["reacts too slowly to stay", "reacts too slowly to stay", "reacts too slowly to stay"], "optB88-vdW": ["reacts too slowly to stay", "reacts too slowly to stay", "reacts too slowly to stay"], "HSE06-D3(BJ)": ["reacts too slowly to stay", "reacts too slowly to stay", "reacts too slowly to stay"], "ωB97M-V": ["reacts too slowly to stay", "reacts too slowly to stay", "reacts too slowly to stay"]}}, "log10_of_the_precursor's_uptake_on_Ru(0001)_over_that_on_SiO₂": {"without the inhibitor": {"r²SCAN+rVV10": ["1.3 to 7.1", "2.3 to 9.6", "3.1 to 9.4"], "rev-vdW-DF2": ["3.1 to 9.8", "3.9 to 11.0", "4.4 to 10.2"], "optB88-vdW": ["0.0 to 4.1", "0.0 to 6.6", "0.4 to 6.4"], "spread": [5.7, 4.4, 4.0]}}, "at_250_C": {"the inhibitor": "By r²SCAN+rVV10, on Ru(0001) the inhibitor stays unless it decomposes, and on SiO₂ it reacts too slowly to stay. On Ru(0001) one more molecule would still lower the free energy, by about 0.2 eV, so a real layer may be denser, and may block better. On Ru(0001) no rate is given for the layer's loss by heat. On SiO₂ the inhibitor would react in about 10^4.9 s, so a longer dose or a slightly lower barrier would leave some of it. On SiO₂ the inhibitor's own barrier is rough, as its top is no saddle. The film's own surface is like Ru(0001), so in this model further doses of the inhibitor would fare on the film as they do there.", "without the inhibitor": "By r²SCAN+rVV10, on Ru(0001) the precursor binds by 3.4 eV and stays, and is assumed to be taken up at every collision, which is an upper limit, as any barrier on its way in is left out. On Ru(0001) its bound state already has a bond far longer than in the gas, and so is partly reacted. On SiO₂ the precursor is taken up by reacting (O–H* + Ru(cymene)(chd) → O–Ru(cymene)(chd·H)*), at about 10^-5 s⁻¹, or at about 10^2 s⁻¹ if that product, which can fall back, is used up at once. On SiO₂ that reaction may have an easier way than the one that is given, so the rate may be too low. Its calculated uptake is at least tenfold faster on Ru(0001) by r²SCAN+rVV10 and rev-vdW-DF2, but left undecided between the two by optB88-vdW."}}, "run_times": {"about": "Measured hours of all the calculations that this pair draws on, most of which other records share. A card is a GPU.", "programs": ["dft", "dft", "PET-MAD-S 1.6.0", "dft-python", "simple-dftd3 1.7"], "r²SCAN+rVV10": {"core_hours": 1953.68, "card_hours": 0.55}, "rev-vdW-DF2": {"core_hours": 187.71}, "optB88-vdW": {"core_hours": 206.9}, "HSE06-D3(BJ)": {"core_hours": 8.59, "card_hours": 0.17}, "ωB97M-V": {"core_hours": 50.27, "card_hours": 0.36}, "searches, and other runs": {"core_hours": 658.34, "card_hours": 0.39}}}